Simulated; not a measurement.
{"formula": "C18H24F12N8NiP2", "space_group": "P-1", "property": "spin–orbit splittings at the band edges", "method": {"name": "r²SCAN with spin–orbit coupling", "program": "dft", "known_error": "In our tests on 11 semiconductors with no atom heavier than tellurium, r²SCAN's split-off energies were typically 5% under the measured ones (in Carrier and Wei, arXiv:cond-mat/0403409), while its gaps are usually too narrow, and its spin splittings have had only one test against measurement (Sakano et al., arXiv:1205.3005)."}, "notes": ["The bands, and so the gap, were made self-consistent with spin–orbit coupling, with no atom moved.", "The crystal has an inversion, which with time reversal keeps every level twofold, so no band's spins are split.", "Coordinates of k are in the reciprocal axes of the conventional cell.", "The remaining notes are on the crystal's structure and ground state.", "In a crystal of molecules, the gap in r²SCAN+rVV10 was typically 35 to 45% narrower than by G₀W₀ in our tests."], "caution": "Some of these results are doubtful; see the notes after them.", "structure": {"cell": {"a": 7.268, "b": 9.594, "c": 10.324, "alpha": 64.58, "beta": 69.71, "gamma": 75.93}, "sites": [["Ni", "1a", 0, 0, 0], ["C", "2i", 0.0567, 0.8148, 0.1539], ["C", "2i", 0.0582, 0.9541, 0.3049], ["C", "2i", 0.0927, 0.6011, 0.0653], ["C", "2i", 0.1223, 0.6644, 0.3757], ["C", "2i", 0.1338, 0.5701, 0.3055], ["C", "2i", 0.1772, 0.0859, 0.0332], ["C", "2i", 0.3198, 0.1381, 0.1685], ["C", "2i", 0.3782, 0.2374, 0.7789], ["C", "2i", 0.4078, 0.214, 0.0219], ["P", "2i", 0.4003, 0.7307, 0.6385], ["N", "2i", 0.0754, 0.8127, 0.2811], ["N", "2i", 0.0945, 0.6636, 0.1706], ["N", "2i", 0.1803, 0.0607, 0.1723], ["N", "2i", 0.3198, 0.18, 0.9412], ["H", "2i", 0.0454, 0.4484, 0.8984], ["H", "2i", 0.0951, 0.9951, 0.6752], ["H", "2i", 0.1132, 0.9272, 0.3994], ["H", "2i", 0.1107, 0.6925, 0.9552], ["H", "2i", 0.1489, 0.6407, 0.4799], ["H", "2i", 0.1742, 0.447, 0.3364], ["H", "2i", 0.2152, 0.5098, 0.0617], ["H", "2i", 0.3008, 0.3517, 0.7313], ["H", "2i", 0.349, 0.1553, 0.7434], ["H", "2i", 0.3457, 0.1304, 0.2679], ["H", "2i", 0.4648, 0.7511, 0.2616], ["H", "2i", 0.4748, 0.7127, 0.032], ["F", "2i", 0.1695, 0.7, 0.6934], ["F", "2i", 0.3439, 0.839, 0.7348], ["F", "2i", 0.3572, 0.8816, 0.4961], ["F", "2i", 0.3715, 0.2358, 0.4173], ["F", "2i", 0.4406, 0.5814, 0.7825], ["F", "2i", 0.4548, 0.6226, 0.5445]], "relaxed_in": "r²SCAN+rVV10", "starting_structure": "a measured one from the Crystallography Open Database"}, "values": {"r²SCAN_gap_without_the_coupling_eV": 2.91, "r²SCAN_gap_with_the_coupling_eV": 2.88, "valence_top_at": "zone-boundary point k = (0, 0.5, 0)", "conduction_bottom_at": "zone-boundary point k = (0.5, 0.5, 0)", "valence_spin_splitting_meV": 0, "valence_spin_splitting_coefficient_α_eV_Å": 0, "conduction_spin_splitting_meV": 0, "conduction_spin_splitting_coefficient_α_eV_Å": 0}, "ground_state": {"method": "r²SCAN+rVV10", "program": "dft", "energy_above_hull_meV_per_atom": 205, "magnetic_order": "none"}, "notes_on_the_results": {"notes": ["Without the coupling, the valence edge at the zone-boundary point k = (0, 0.5, 0) has three levels within 283 meV. With it, the second pair of levels there lies 205 meV lower than the first, and the third 331 meV lower. The closest fit to one threefold level has a split-off energy of 147 meV, with the reverse of the coupling's sign in p orbitals. That doesn't count as a value, since unrelated levels can fit an energy so far under their spread by chance.", "Without the coupling, the conduction edge isn't a threefold level that lies clear of the other bands, so it gets no split-off energy.", "The remaining notes are on the crystal's structure and ground state.", "Its volume ends 6% smaller than in the measured structure from which it began. The calculation leaves out thermal and zero-point expansion."]}, "run_times": {"this_property": ["r²SCAN single point, 2 runs (65 atoms): 21 s (24 k-points) and 39 s (72 k-points) on 16 vCPUs (Intel Xeon).", "r²SCAN single point with band energies, 2 runs (65 atoms, 24 k-points): 30 s (bands at 21 k-points) and 31 s (bands at 53 k-points) on 16 vCPUs (Intel Xeon).", "r²SCAN+SOC single point with band energies (65 atoms, 24 k-points, with a search for the band edges over many further k-points): 81 s on 16 vCPUs (Intel Xeon).", "Together these used 54 vCPU-minutes."]}}